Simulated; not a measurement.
{"reaction": "CI3 → CI2 + I", "what": "Loss of I from carbon triiodide as a radical, in the gas", "about": "Each species is calculated as one uncharged molecule in vacuum, in its lowest form found, whatever its form in a real solid, liquid or vapour. Molecules are chosen to fill series, and some have never been made.", "series": ["Loss of I from MI3 as a radical, in the gas", "Loss of X from CX3 as a radical, in the gas", "Loss of I from CIₙ as a radical, in the gas"], "method": {"program": "The DFT code, in Gaussian basis sets, with all electrons and scalar relativity (X2C).", "structures": "Shapes, conformers and spins were searched with the learned potential OrbMol-v2. The lowest few of each spin were then relaxed in PBE0-D3(BJ), which also gave the harmonic vibrations. That used x2c-TZVPPall on C and H, and the energies' basis on other atoms.", "energies": "Single points on those structures, each with a search for lower electronic states, in x2c-TZVPPall (quadruple zeta from K on) with added diffuse functions, and with no counterpoise correction. Open shells are unrestricted, and so is a singlet where that lowers it. Each species has the spin that is lowest in ωB97M-V, which is the main method. ωB97M(2) is a double hybrid.", "CCSD(T)": "On restricted Hartree–Fock orbitals, in x2c-TZVPPall, plus MP2's change on going to x2c-QZVPPall with added diffuse functions. Hf to Hg instead have cc-pwCVTZ-PP and cc-pwCVQZ-PP, with core potentials. The valence is correlated, with any shells just under it, and the rest is frozen. It isn't extrapolated to a complete basis.", "thermal_terms": "An ideal gas at 1 bar, of rigid rotors with PBE0-D3(BJ)'s unscaled harmonic vibrations. The entropy of modes under about 100 cm⁻¹ is damped by Grimme's formula. Only one conformer counts, so entropies and free energies of floppy molecules are rough. All the methods share these terms, and the spin–orbit shift.", "charges_and_bond_orders": "Intrinsic charges and spin populations come from the DFT code's own form of intrinsic atomic orbitals, and bond orders are Wiberg–Mayer indices in similar orbitals.", "spin_orbit_coupling": "Its shift is that of self-consistent two-component PBE0, in a triple-zeta basis with spin–orbit core potentials on heavy atoms. A light degenerate radical has its first-order lowering instead, and a free F, Cl or Br atom has its hydride's shift plus that lowering (an atom's from the DFT code's built-in PBE atom)."}, "check_against_measurements": "On 36 measured main-group bond enthalpies (nearly all to H, halogens or alkyls, and none of them to Ga or In), ωB97M-V is off by a mean of 10 kJ/mol (3.1%), and passes the marks that were set beforehand. Its changes between like molecules are 18% off, and 40 of the 40 clear ones have the right sign. The other methods' mean errors are PBE0-D3(BJ) 4.7% on 39, r²SCAN-D4 5.4% on 39, ωB97M(2) 3.3%, CCSD(T) 3.3% on 38. Cases that the two ωB97M functionals were probably fitted to don't count for those.", "check_of_the_search": "Of 139 random reactions that were searched again, with 2.5 times the effort and other random starts, 0 of 263 species and 2 of 32 saddles came out over 4 kJ/mol lower. The largest fall in a barrier was 41 kJ/mol (13%). The reaction enthalpies moved by a mean of 0.1 kJ/mol (0.04%). That leaves out 1 whose repeat hadn't ended.", "doubts": ["Some of these results are doubtful; see the notes after them."], "products_less_reactants": {"enthalpy_at_298_K_kJ_per_mol": {"ωB97M-V": 182.3, "PBE0-D3(BJ)": 201.0, "r²SCAN-D4": 186.8, "ωB97M(2)": 192.2, "CCSD(T)": 179.0}, "agreement": "The 5 values agree on its sign. They span 22 kJ/mol, or 12% of ωB97M-V's.", "its_parts_kJ_per_mol": {"ωB97M-V electronic energy": 216.5, "spin–orbit shift": -31.1, "PBE0-D3(BJ) zero-point energy": -4.5, "heating to 298 K": 1.5}, "PBE0-D3(BJ)_entropy_at_298_K_J_per_mol_K": 128, "ωB97M-V_Gibbs_energy_at_1_bar_kJ_per_mol": {"298 K": 144, "500 K": 118, "700 K": 91}, "D3(BJ)_dispersion's_part_of_PBE0's_value_kJ_per_mol": 10.2}, "the_broken_bond_in_PBE0-D3(BJ)": {"ligand": "I", "distances_Å": {"C–I": 2.058}, "bond_order": 1.11, "relaxed_force_constant_N_per_m": 228, "ligand's_intrinsic_charge_e": 0.2, "ligand's_Bader_charge_e": 0.22, "electronic_energy_to_part_the_unrelaxed_fragments_kJ_per_mol": 236, "their_relaxation_afterwards_kJ_per_mol": {"the rest": -2, "the ligand": 0}}, "ceilings_on_the_rate": {"method": "A rough ceiling, as no path was searched: the equilibrium constant, times the rate at which the two products would rejoin if every collision of hard spheres 5 Å across did so, and at most kT/h. A barrier to rejoining, a change of spin or the need to line up makes the real rate lower, perhaps by powers of ten. It's the forward rate alone, in the high-pressure limit, so a small molecule at a reactor's pressure can be far slower, and a surface far faster. The rates aren't checked against measurements, and an error of 10 kJ/mol changes one 8-fold at 300 °C. The methods share their entropies, whose error can be tenfold too, and isn't in the spread.", "200 °C": {"log10_of_the_rate_per_s": {"ωB97M-V": -3.8, "PBE0-D3(BJ)": -5.8, "r²SCAN-D4": -4.3, "ωB97M(2)": -4.9, "CCSD(T)": -3.4}, "spread_across_methods_in_powers_of_ten": 2.4, "in_ωB97M-V": {"set_by": "the products' parting", "ΔH_kJ_per_mol": 182, "log10_of_the_prefactor_of_exp(−ΔH/RT)_per_s": 16.3}}, "300 °C": {"log10_of_the_rate_per_s": {"ωB97M-V": -0.3, "PBE0-D3(BJ)": -2.0, "r²SCAN-D4": -0.7, "ωB97M(2)": -1.2, "CCSD(T)": 0.0}, "spread_across_methods_in_powers_of_ten": 2.0, "in_ωB97M-V": {"set_by": "the products' parting", "ΔH_kJ_per_mol": 182, "log10_of_the_prefactor_of_exp(−ΔH/RT)_per_s": 16.3}}, "400 °C": {"log10_of_the_rate_per_s": {"ωB97M-V": 2.2, "PBE0-D3(BJ)": 0.7, "r²SCAN-D4": 1.8, "ωB97M(2)": 1.4, "CCSD(T)": 2.4}, "spread_across_methods_in_powers_of_ten": 1.7, "in_ωB97M-V": {"set_by": "the products' parting", "ΔH_kJ_per_mol": 182, "log10_of_the_prefactor_of_exp(−ΔH/RT)_per_s": 16.3}}}, "species": [{"species": "CI3", "name": "carbon triiodide", "formula": "CI3", "spin": "doublet", "⟨S²⟩_in_ωB97M-V": 0.758, "starts_relaxed": {"by the learned potential": 16, "by DFT, until clearly higher": 3}, "in_PBE0-D3(BJ)": {"bonds_to_the_centre": [{"ligand": "I", "count": 3, "distances_Å": {"C–I": 2.058}, "bond_order": 1.11, "relaxed_force_constant_N_per_m": 228, "ligand's_intrinsic_charge_e": 0.2}], "angles_degrees": {"I–C–I": [119]}, "centre's_charge_e": {"intrinsic": -0.61, "Bader": -0.67}, "centre's_intrinsic_spin_population": 0.8, "dipole_moment_D": 0.16, "highest_filled_level_eV": -6.06, "orbital_gap_eV": 3.3, "zero_point_energy_kJ_per_mol": 12.0, "entropy_at_298_K_J_per_mol_K": 357, "strongest_harmonic_infrared_bands_[cm⁻¹,km/mol]": [[135, 2], [721, 131]], "atoms_Å": "C 0.000 0.000 0.000; I 1.469 0.992 1.045; I -1.377 1.093 -1.070; I 0.264 -1.991 -0.451"}}, {"species": "CI2", "name": "carbon diiodide", "formula": "CI2", "spin": "singlet", "spins_tried": ["singlet", "triplet"], "electronic_energies_of_other_low_spins_over_this_one_kJ_per_mol": {"triplet": {"ωB97M-V": 34.6, "PBE0-D3(BJ)": 20.3, "r²SCAN-D4": 19.6, "ωB97M(2)": 34.6}}, "starts_relaxed": {"by the learned potential": 18, "by DFT, until clearly higher": 6}, "in_PBE0-D3(BJ)": {"bonds_to_the_centre": [{"ligand": "I", "count": 2, "distances_Å": {"C–I": 2.073}, "bond_order": 1.37, "relaxed_force_constant_N_per_m": 206, "ligand's_intrinsic_charge_e": 0.24}], "angles_degrees": {"I–C–I": [114]}, "centre's_charge_e": {"intrinsic": -0.48, "Bader": -0.35}, "dipole_moment_D": 1.16, "highest_filled_level_eV": -6.89, "orbital_gap_eV": 3.42, "zero_point_energy_kJ_per_mol": 7.5, "entropy_at_298_K_J_per_mol_K": 304, "strongest_harmonic_infrared_bands_[cm⁻¹,km/mol]": [[128, 1], [642, 247]], "atoms_Å": "C 0.000 0.000 0.000; I 1.049 0.398 -1.743; I 0.977 -1.293 1.293"}}, {"species": "I", "name": "iodine atom", "formula": "I", "smiles": "[I]", "spin": "doublet", "⟨S²⟩_in_ωB97M-V": 0.753}], "notes_on_the_results": {"doubts": ["The DFT code warned of CI2 in r²SCAN-D4 (unstable start), so that method's value is less sure."]}, "run_times": ["search over shapes, conformers and spins, with the learned potential OrbMol-v2, 2 runs (3 to 4 atoms): 13 to 15 s each on 4 vCPUs (AMD EPYC).", "PBE0-D3(BJ) relaxations and vibrations, in the DFT code, 3 runs (1 to 4 atoms): 6 to 820 s each on 4 vCPUs (AMD EPYC).", "single points in four functionals, with PBE0's charges and bond orders, in the DFT code, 4 runs (1 to 4 atoms): 7 to 131 s each on 4 vCPUs (AMD EPYC).", "PBE0 single points without and with spin–orbit coupling, in the DFT code, 3 runs (1 to 4 atoms): 4 to 43 s each on 4 vCPUs (AMD EPYC).", "CCSD(T) in a triple-zeta basis, and MP2 in a quadruple-zeta one, in the DFT code (4 atoms): 119 s on 16 vCPUs (AMD EPYC).", "CCSD(T) in a triple-zeta basis, and MP2 in a quadruple-zeta one, in the DFT code (3 atoms): 21 s on 8 vCPUs (AMD EPYC).", "CCSD(T) in a triple-zeta basis, and MP2 in a quadruple-zeta one, in the DFT code (1 atoms): 5 s on 4 vCPUs (AMD EPYC).", "PBE0-D3(BJ) single points of the two unrelaxed fragments, in the DFT code (3 atoms): 31 s on 4 vCPUs (AMD EPYC)."]}